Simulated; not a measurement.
{"formula": "In3AlAs4", "space_group": "P-43m", "property": "a dopant's or impurity's charge states, levels and formation energy", "of": {"defect": "Re on Al's site"}, "series": ["Guests on Al's site in In3AlAs4 (P-43m)", "Re on Al's site in different crystals"], "results": {"r²SCAN+rVV10": {"method": {"name": "r²SCAN+rVV10 supercell at one k-point, searched from several starting structures in PBEsol, corrected for its size, and set against HSE06's band edges, with the energies of the states that are stable or nearly so from a larger supercell of 96 atoms at four k-points", "program": "VASP 6.6.1 for the supercells and the alignment of the band edges, and our DFT code for the host's permittivities, gap in HSE06 and competing phases, with our own scripts for the search, the relaxations and the size correction", "known_error": "As it's run here, against 33 measured levels of 4d and 5d metals on a site (21 in Si or Ge), this method was 0.18 eV off on average, or 14% of the gap (35% at worst), and mostly too high, where guessing mid-gap is 26% off. Any that it didn't find in the gap (5) count as at its edge. That passed our mark. The tests of the method as it's run here weren't blind: the calculation, and our rules for which values count, were refined after results on those cases had been seen, though nothing was fitted to them. Formation energies were checked only for 8 interstitial 3d metals in Si, and were 0.43 eV (16%) from measured ones on average, and mostly too low.", "formation_energies": "They are VASP's, all raised by 0.05 eV, which is our DFT code's difference from it on single points at a charge of +1, each with its own elements. That is because VASP's PAW files here are lighter."}, "values": {"host_band_gap_in_HSE06_eV": 1.04, "stable_charges": [2, 1, 0], "transition_levels": [{"charges": "+2/+1", "above_valence_band_eV": 0.29, "below_conduction_band_eV": 0.75}, {"charges": "+1/0", "above_valence_band_eV": 0.58, "below_conduction_band_eV": 0.46}], "formation_energy_with_fermi_level_at_valence_band_top_eV": {"+2": 1.73, "+1": 2.02, "0": 2.59, "-1": 4.11}, "formation_energy_with_fermi_level_in_mid_gap_eV": 2.54, "growth_for_these_energies": {"favours_the_defect": "most", "chemical_potentials_from_elements_at_0_K_eV": {"Re": 0.0, "Al": -1.04}, "in_equilibrium_with": ["the phases into which the crystal would decompose, in its place", "elemental Re", "solid Re₆As₁₃ (structure by analogy)", "solid AlAs from the Materials Project"]}, "unpaired_electrons": {"+2": 2, "+1": 1, "0": 0}, "capture_of_a_carrier": {"check_of_the_relaxation_energy": {"method": "r²SCAN+rVV10 in VASP, on its own structures, corrected for each cell's size", "in_the_first_supercell_at_one_k_point_eV": 0.07, "in_96_atoms_with_four_k_points_eV": 0.08}, "charge_before": 0, "captures": "hole", "zero_phonon_line_eV": 0.58, "relaxation_energy_eV": 0.07, "mean_phonon_energy_meV": null, "huang_rhys_factor": null, "classical_barrier_to_nonradiative_capture_eV": null, "emission_peak_if_radiative_eV": 0.51, "emission_width_at_300_K_eV": 0.14}}, "bader_charges": {"method": "Bader's partition of r²SCAN+rVV10's density in our DFT code, on VASP's structures and spins, in units of e. They are usually much smaller than formal charges.", "by_the_cell's_charge": {"+2": {"guest": 0.57, "atom_that_it_replaces": 2.08, "nearest_neighbours": [{"element": "As", "count": 4, "mean_charge": -0.65, "in_the_perfect_crystal": -1.15}]}, "+1": {"guest": 0.51, "atom_that_it_replaces": 2.08, "nearest_neighbours": [{"element": "As", "count": 4, "mean_charge": -0.67, "in_the_perfect_crystal": -1.15}]}, "0": {"guest": 0.43, "atom_that_it_replaces": 2.08, "nearest_neighbours": [{"element": "As", "count": 4, "mean_charge": -0.69, "in_the_perfect_crystal": -1.15}]}}}, "second_code": {"method": "Our DFT code repeated the stable states in r²SCAN+rVV10 as single points on VASP's structures and spins, with its own PAW files and its own energies of the elements. It then searched each for a lower electronic state, with the spin free and the atoms held. The structures, the band edges, any change in a larger supercell and any hydrogen-like estimate are taken from the first calculation, so those aren't checked.", "levels_above_valence_band": {"(+2/+1)": {"VASP_eV": 0.29, "dft_eV": 0.3, "difference_as_percent_of_the_gap": 1.2}, "(+1/0)": {"VASP_eV": 0.58, "dft_eV": 0.59, "difference_as_percent_of_the_gap": 1.4}}, "formation_energy_from_the_elements_in_mid_gap": {"VASP_eV": 3.53, "dft_eV": 3.58, "difference_as_percent": 1.5}, "search_by_charge": {"+2": "It found no state more than 0.05 eV lower.", "+1": "It found no state more than 0.05 eV lower.", "0": "It found no state more than 0.05 eV lower."}}, "g0w0": {"method": "Our DFT code ran G₀W₀ from r²SCAN, without spin–orbit coupling, on the host's own cell, with a k-mesh of 3×3×3, and on the defect's closed shells, with the supercell's 48 sites and one k-point. A closed shell's quasiparticle gives the level with the atoms held, and our own code corrects that for the cell's size, taking its charge as a point. VASP's energy of the relaxation that follows is added where an electron leaves, and subtracted where one arrives. A level that takes several electrons at once is the mean of its steps. These levels weren't converged in the cell's size or checked against measurements, and a d or f level can depend strongly on the functional from which G₀W₀ starts.", "host's_gap_eV": 1.07, "levels": {"(+1/0)": {"r²SCAN+rVV10's_level_as_percent_of_HSE06's_gap": 56, "G₀W₀'s_level_above_its_valence_band_eV": 0.61, "as_percent_of_its_gap": 57, "steps": [{"from_charge": 0, "to_charge": 1, "G₀W₀'s_level_with_the_atoms_held_eV": 0.55, "r²SCAN+rVV10's_relaxation_energy_eV": 0.07}]}}}}, "HSE06": {"method": {"name": "HSE06 supercell at one k-point, with the atoms relaxed from where r²SCAN+rVV10 left them after a search in PBEsol, and also from where the other hybrid did, and corrected for its size, with r²SCAN+rVV10's changes of energy in a larger supercell of 96 atoms at four k-points", "program": "Our DFT code, after the semilocal runs in VASP 6.6.1, with our own scripts for the search, the relaxations and the size correction", "known_error": "As it's run here, against 33 measured levels of 4d and 5d metals on a site (21 in Si or Ge), this method was 0.12 eV off on average, or 10% of the gap (32% at worst), and mostly too high, where guessing mid-gap is 26% off. Any that it didn't find in the gap (6) count as at its edge. That passed our mark. The tests of the method as it's run here weren't blind: the calculation, and our rules for which values count, were refined after results on those cases had been seen, though nothing was fitted to them."}, "values": {"host_band_gap_eV": 1.04, "stable_charges": [2, 1, 0], "transition_levels": [{"charges": "+2/+1", "above_valence_band_eV": 0.2, "below_conduction_band_eV": 0.83}, {"charges": "+1/0", "above_valence_band_eV": 0.54, "below_conduction_band_eV": 0.5}], "capture_of_a_carrier": {"check_of_the_relaxation_energy": {"method": "r²SCAN+rVV10 in VASP, on its own structures, corrected for each cell's size", "in_the_first_supercell_at_one_k_point_eV": 0.07, "in_96_atoms_with_four_k_points_eV": 0.08}, "charge_before": 0, "captures": "hole", "zero_phonon_line_eV": 0.54, "relaxation_energy_eV": 0.08, "mean_phonon_energy_meV": null, "huang_rhys_factor": null, "classical_barrier_to_nonradiative_capture_eV": null, "emission_peak_if_radiative_eV": 0.47, "emission_width_at_300_K_eV": 0.15}}}, "DD-RSH-CAM": {"method": {"name": "DD-RSH-CAM supercell at one k-point, with the atoms relaxed from where r²SCAN+rVV10 left them after a search in PBEsol, and corrected for its size, with r²SCAN+rVV10's changes of energy in a larger supercell of 96 atoms at four k-points", "program": "Our DFT code, after the semilocal runs in VASP 6.6.1, with our own scripts for the search, the relaxations and the size correction", "known_error": "As it's run here, against 31 measured levels of 4d and 5d metals on a site (21 in Si or Ge), this method was 0.17 eV off on average, or 13% of the gap (32% at worst), and mostly too high, where guessing mid-gap is 25% off. Any that it didn't find in the gap (6) count as at its edge. That passed our mark. It gave no value for 2 more. The tests of the method as it's run here weren't blind: the calculation, and our rules for which values count, were refined after results on those cases had been seen, though nothing was fitted to them."}, "values": {"host_band_gap_eV": 1.15, "stable_charges": [2, 1, 0], "transition_levels": [{"charges": "+2/+1", "above_valence_band_eV": 0.26, "below_conduction_band_eV": 0.89}, {"charges": "+1/0", "above_valence_band_eV": 0.56, "below_conduction_band_eV": 0.6}], "capture_of_a_carrier": {"check_of_the_relaxation_energy": {"method": "r²SCAN+rVV10 in VASP, on its own structures, corrected for each cell's size", "in_the_first_supercell_at_one_k_point_eV": 0.07, "in_96_atoms_with_four_k_points_eV": 0.07}, "charge_before": 1, "captures": "electron", "zero_phonon_line_eV": 0.6, "relaxation_energy_eV": 0.08, "mean_phonon_energy_meV": null, "huang_rhys_factor": null, "classical_barrier_to_nonradiative_capture_eV": null, "emission_peak_if_radiative_eV": 0.51, "emission_width_at_300_K_eV": 0.16}}}}, "formation_energy_from_the_elements_in_mid_gap": {"about": "The guest comes from its element at 0 K, and any atom that it replaces returns to its own, so no compound limits their chemical potentials. The Fermi level is in the middle of HSE06's gap, and each method has its own lowest charge there. The elements have r²SCAN's structures and magnetic orders in each method, but for weak moments and moves worth under 0.05 eV, and any change that r²SCAN found in a larger supercell is added in each. Unless it's noted otherwise, the r²SCAN and rev-vdW-DF2 values are VASP's, shifted by our DFT code's difference from it on single points in r²SCAN. The HSE06 value comes from the same code and supercells as its levels, with no dispersion forces. The rev-vdW-DF2 value comes from single points in VASP on r²SCAN's structures and spins, at each charge within 0.5 eV of the lowest in r²SCAN. HSE06's and rev-vdW-DF2's formation energies haven't been checked against measurements. HSE06's value rests on elemental Re, and a hybrid is poorly suited to a metal with partly filled d bands.", "r²SCAN+rVV10": {"program": "VASP, shifted towards our DFT code", "charge": 1, "energy_eV": 3.58}, "HSE06": {"program": "our DFT code", "charge": 1, "energy_eV": 3.55, "by_charge_with_fermi_level_at_valence_band_top_eV": {"+2": 2.82, "+1": 3.03, "0": 3.57}}, "rev-vdW-DF2": {"program": "VASP, shifted towards our DFT code", "charge": 1, "energy_eV": 3.52}, "agreement": {"on_the_sign": "they agree", "spread_eV": 0.06, "spread_as_percent_of_the_mean_size": 2}}, "explaining_quantities": {"about": "These are for the first supercell, and the charges that came out stable, except those whose energy is only an estimate. Each functional relaxes from the last one's structure, and stops once it's predicted to gain under 8 meV more (16 in r²SCAN, after its first step), so distances may be a few hundredths of an Å off its own minimum, or still the last one's. One k-point can split bonds that should be equal, by as much as 6% for a soft centre in a narrow gap, and so a splitting of that size doesn't show a real distortion. A guest's move off its site may be false too. Orbitals are Kohn–Sham ones at the supercell's one k-point, which misses the band edges, and count from that functional's own valence-band top with no correction for the cell's charge, so they aren't transition levels. The nearest atoms needn't all be bonded.", "host_band_edges_on_r²SCAN+rVV10's_structure_with_the_mean_potentials_aligned": {"r²SCAN+rVV10": {"valence_band_top_eV": 0.0, "conduction_band_bottom_eV": 0.74}, "HSE06": {"valence_band_top_eV": -0.17, "conduction_band_bottom_eV": 0.87}}, "host_static_permittivity_in_r²SCAN_principal_values": [13.6, 13.6, 13.6], "r²SCAN+rVV10": {"moments_and_shares": "within VASP's atomic spheres", "nearest_atoms_of_the_replaced_atom_Å": {"As": [2.48, 2.48, 2.48, 2.48]}, "by_charge": {"+2": {"nearest_atoms_Å": {"As": [2.4, 2.4, 2.4, 2.4]}, "guest_off_its_site_Å": 0.01, "largest_move_of_a_host_atom_Å": 0.09, "the_cell's_moment_μB": 2, "moment_on_the_guest_μB": 1.34, "highest_filled_orbital": {"eV": -0.32, "percent_on_the_guest": 32}, "lowest_empty_orbital": {"eV": 0.41, "percent_on_the_guest": 61}}, "+1": {"nearest_atoms_Å": {"As": [2.4, 2.4, 2.41, 2.41]}, "guest_off_its_site_Å": 0.01, "largest_move_of_a_host_atom_Å": 0.08, "the_cell's_moment_μB": 1, "moment_on_the_guest_μB": 0.69, "highest_filled_orbital": {"eV": 0.26, "percent_on_the_guest": 60}, "lowest_empty_orbital": {"eV": 0.59, "percent_on_the_guest": 62}}, "0": {"nearest_atoms_Å": {"As": [2.4, 2.4, 2.41, 2.41]}, "guest_off_its_site_Å": 0.01, "largest_move_of_a_host_atom_Å": 0.08, "the_cell's_moment_μB": 0, "highest_filled_orbital": {"eV": 0.44, "percent_on_the_guest": 60}, "lowest_empty_orbital": {"eV": 1.36, "percent_on_the_guest": 47}}}}, "HSE06": {"moments_and_shares": "Hirshfeld's and Voronoi's, in our DFT code", "nearest_atoms_of_the_replaced_atom_Å": {"As": [2.48, 2.48, 2.48, 2.48]}, "by_charge": {"+2": {"no_atom_moved_in_this_functional": true, "nearest_atoms_Å": {"As": [2.4, 2.4, 2.4, 2.4]}, "guest_off_its_site_Å": 0.01, "largest_move_of_a_host_atom_Å": 0.09, "the_cell's_moment_μB": 2, "moment_on_the_guest_μB": 1.34, "highest_filled_orbital": {"eV": -0.42, "percent_on_the_guest": 15}, "lowest_empty_orbital": {"eV": 0.8, "percent_on_the_guest": 46}}, "+1": {"no_atom_moved_in_this_functional": true, "nearest_atoms_Å": {"As": [2.4, 2.4, 2.41, 2.41]}, "guest_off_its_site_Å": 0.01, "largest_move_of_a_host_atom_Å": 0.08, "the_cell's_moment_μB": 1, "moment_on_the_guest_μB": 0.7, "highest_filled_orbital": {"eV": 0.07, "percent_on_the_guest": 39}, "lowest_empty_orbital": {"eV": 1.04, "percent_on_the_guest": 47}}, "0": {"no_atom_moved_in_this_functional": true, "nearest_atoms_Å": {"As": [2.4, 2.4, 2.41, 2.41]}, "guest_off_its_site_Å": 0.01, "largest_move_of_a_host_atom_Å": 0.08, "the_cell's_moment_μB": 0, "highest_filled_orbital": {"eV": 0.3, "percent_on_the_guest": 41}, "lowest_empty_orbital": {"eV": 1.77, "percent_on_the_guest": 31}}}}, "DD-RSH-CAM": {"moments_and_shares": "Hirshfeld's and Voronoi's, in our DFT code", "nearest_atoms_of_the_replaced_atom_Å": {"As": [2.48, 2.48, 2.48, 2.48]}, "by_charge": {"+2": {"no_atom_moved_in_this_functional": true, "nearest_atoms_Å": {"As": [2.4, 2.4, 2.4, 2.4]}, "guest_off_its_site_Å": 0.01, "largest_move_of_a_host_atom_Å": 0.09, "the_cell's_moment_μB": 2, "moment_on_the_guest_μB": 1.47, "highest_filled_orbital": {"eV": -0.48, "percent_on_the_guest": 10}, "lowest_empty_orbital": {"eV": 0.97, "percent_on_the_guest": 45}}, "+1": {"no_atom_moved_in_this_functional": true, "nearest_atoms_Å": {"As": [2.4, 2.4, 2.41, 2.41]}, "guest_off_its_site_Å": 0.01, "largest_move_of_a_host_atom_Å": 0.08, "the_cell's_moment_μB": 1, "moment_on_the_guest_μB": 0.75, "highest_filled_orbital": {"eV": 0.02, "percent_on_the_guest": 38}, "lowest_empty_orbital": {"eV": 1.17, "percent_on_the_guest": 46}}, "0": {"no_atom_moved_in_this_functional": true, "nearest_atoms_Å": {"As": [2.4, 2.4, 2.41, 2.41]}, "guest_off_its_site_Å": 0.01, "largest_move_of_a_host_atom_Å": 0.08, "the_cell's_moment_μB": 0, "highest_filled_orbital": {"eV": 0.21, "percent_on_the_guest": 38}, "lowest_empty_orbital": {"eV": 1.85, "percent_on_the_guest": 30}}}}}, "structure": {"host": {"relaxed_in": "r²SCAN+rVV10", "relaxed_by": "our DFT code", "cell": {"a": 5.973}, "sites": [["In", "3c", 0, 0.5, 0.5], ["Al", "1a", 0, 0, 0], ["As", "4e", 0.2392, 0.2392, 0.2392]], "starting_structure": "an ordered model of a disordered alloy, made by putting other elements into a structure from the Materials Project or the Crystallography Open Database and relaxing it with the learned potential PET-OMat"}, "defect_in_r²SCAN+rVV10": {"supercell_vectors_Å": [[-5.973, -5.973, 5.973], [-5.973, 5.973, 5.973], [-5.973, 0.0, -11.945]], "the_16_nearest_atoms_from_the_guest_by_charge_Å": {"+2": [["As", 1.38, -1.38, -1.39], ["As", -1.38, -1.4, 1.39], ["As", -1.38, 1.39, -1.4], ["As", 1.39, 1.39, 1.39], ["In", -2.99, -3.01, -0.05], ["In", -0.03, 3.01, 3.0], ["In", -3.0, 0.04, 3.01], ["In", 0.07, -3.01, 3.0], ["In", 3.0, -3.01, 0.04], ["In", -3.01, 3.0, 0.03], ["In", -0.06, -3.0, -3.01], ["In", 0.04, 3.01, -3.01], ["In", 3.03, -0.05, 3.0], ["In", 3.03, 3.0, -0.04], ["In", -3.02, -0.05, -3.01], ["In", 3.01, 0.04, -3.02]], "+1": [["As", 1.4, 1.38, 1.38], ["As", -1.38, 1.38, -1.39], ["As", 1.39, -1.39, -1.39], ["As", -1.38, -1.4, 1.38], ["In", 0.04, -2.99, 2.98], ["In", 0.0, 2.99, 2.98], ["In", -0.03, -2.99, -2.99], ["In", -3.0, 2.98, 0.02], ["In", -2.99, 0.02, 3.0], ["In", -2.99, -3.0, -0.03], ["In", 0.01, 2.99, -3.0], ["In", 3.0, -3.0, 0.02], ["In", 3.01, 2.99, -0.03], ["In", 3.01, -0.04, 2.99], ["In", -3.0, -0.04, -3.0], ["In", 3.0, 0.02, -3.01]], "0": [["As", 1.39, 1.39, 1.38], ["As", -1.38, 1.39, -1.39], ["As", 1.4, -1.38, -1.39], ["As", -1.4, -1.39, 1.39], ["In", 0.02, -2.98, 2.98], ["In", 0.0, 2.99, 2.97], ["In", -2.98, -2.98, -0.01], ["In", 2.99, -0.01, 2.97], ["In", 2.98, -2.98, 0.0], ["In", 0.0, -2.98, -2.99], ["In", -2.98, 2.99, 0.0], ["In", -2.98, -0.01, -2.99], ["In", -2.98, 0.02, 2.99], ["In", 0.0, 2.99, -2.98], ["In", 2.98, 0.02, -2.99], ["In", 2.99, 2.99, -0.01]]}}}, "notes": {"on all the methods": ["Charges from +4 to −4 were calculated, in a supercell of 48 atoms whose images lie 10.3 Å apart. There, at one mean-value k-point, away from Γ, VASP relaxed 63 defect structures with PBEsol, and then, with r²SCAN+rVV10, the best at each charge that the defect held. A relaxation stops, often at its first step in the second functional, once it is predicted to gain under 4 meV more in the first or 8 meV in the second (16 after its first step), and that gain is counted. One that runs out of steps may have up to 50 meV left. The size correction (after Kumagai and Oba) uses a static permittivity of 13.6. Of the structures in PBEsol, 24 began from random distortions, at charges of +2, +1, 0 and −1. Where PBEsol left other forms near the best there, the lowest few were relaxed in r²SCAN+rVV10 too. That stage found no clearly lower state that is counted.", "Only the nearest neighbours are listed, so longer bonds may be left out.", "Every value leaves out spin–orbit coupling, which in r²SCAN+rVV10 narrows the host's gap by 0.10 eV (14%). It is strong in the 5d shell of Re, so any level or spin that involves that shell is less sure.", "The host was relaxed with its symmetry kept. On a coarser k-mesh that both codes took, VASP's gap with the supercell's PAW files differs from our DFT code's in HSE06 by −0.013 eV (−1.3%), and in DD-RSH-CAM by −0.074 eV (−6.4%). The conduction-band bottom is set by our DFT code's gap, so depths below it from VASP's cells would change by as much against VASP's own.", "DD-RSH-CAM's share of exact exchange comes from the electronic permittivity in r²SCAN, and wasn't made self-consistent. Fitted to the screening in the random-phase approximation on r²SCAN's bands, its inverse range is 1.17 Å⁻¹.", "The search can still miss a lower structure. In 91 settled defects of a random sample, twelve further random starting structures at each charge that they held lowered the least energy at some Fermi level by over 0.1 eV in 11, in r²SCAN's first supercell. The median of those falls was 0.4 eV (17% of the gap), and the largest 1.9 eV. Counting unstable charges too, 27 of 424 states fell by over 0.1 eV. This record's values include no such further random structures.", "To scale any error here, 0.1 eV is 9.6% of this crystal's gap in HSE06. The tests and other runs of ours that the methods' notes cite mostly used earlier builds of the programs."], "on r²SCAN+rVV10": ["Aligned by the mean electrostatic potential, HSE06's valence-band top lies 0.17 eV below r²SCAN+rVV10's, and its conduction-band bottom 0.13 eV above r²SCAN+rVV10's, whose gap is 0.74 eV with the supercell's settings. Unless it is said below, a deep level stays put while those edges move, so its depth changes by that edge's shift.", "With r²SCAN+rVV10, VASP also relaxed the states that are stable or nearly so in a larger supercell, of 96 atoms whose images lie 14.6 Å apart, and corrected them likewise. That changed their energies by −0.27 eV at +2, −0.19 eV at +1 and −0.20 eV at 0. In that cell they and the perfect crystal were last relaxed with four k-points in place of one, which by itself changed their energies by up to 0.07 eV. The results include those changes, while the structures and the relaxation that follows a capture are the first cell's. Any other charge takes the change of the nearest one that was repeated. Counting from the valence-band top, the first cell alone gave (+2/+1) at 0.21 eV; (+1/0) at 0.58 eV. A still larger cell might move the formation energy by up to as much again, either way.", "No negative state was found to be stable in the gap (though the crossing (0/−1) lies only 0.47 eV inside the conduction band).", "At a charge of +2, with two unpaired electrons and 77% of the atoms' spin on one Re, it has 4 As at 2.40 Å, where Al had 4 As at 2.47 Å. At a charge of +1, with one unpaired electron and 77% of the atoms' spin on one Re, it has 4 As at 2.40 Å, where Al had 4 As at 2.47 Å. At a charge of 0, it has 4 As at 2.41 Å, where Al had 4 As at 2.47 Å.", "These energies put the crystal 8 meV per atom above its competing phases of other formulas, which is within the functional's error, so it is taken as level with them, which narrows the chemical potentials' range or fixes them.", "At a charge of 0 the defect can capture a hole from the valence-band top, which frees 0.58 eV. The atoms then move, by 1.1 amu^½ Å in mass-weighted distance, and give 0.07 eV to phonons, so the emission peaks at 0.51 eV. Of that relaxation, 0.04 eV is the correction for the cell's size, mostly for the ions' polarisation beyond it. The motion and its forces are only those within the cell. They relax too little within the cell for the phonons' energy to be told from noise, but by a classical estimate the band is 0.14 eV wide at half its height at 300 K. As it came, that energy is 23 meV, for a Huang–Rhys factor of 3.1, which is only for information. The two states' parabolas cross 0.92 eV up, which is the classical barrier to capture without light. Any error in HSE06's gap passes into these energies. This isn't the light of a transition within Re's own d or f shells, which wasn't calculated. With so little relaxation the barrier can't be told from noise either. In our tests of an earlier version of this method in GaN, emission peaks were 0.15 to 0.9 eV too low, or 4 to 26% of its gap.", "Where Re has a partly filled d or f shell, its levels are less sure, since r²SCAN misplaces such a shell. That near the valence-band top, and at so high a charge, (+2/+1) may not lie in the gap at all, given the error of the correction for the cell's size.", "With the Fermi level at the valence-band top, the formation energy is 2.95 eV at a charge of +4, 6.02 eV at −2, 8.22 eV at −3 and 10.61 eV at −4. By these runs those charges are never stable, and in a larger cell the defect may not keep them.", "The chemical potentials rest on energies at 0 K in r²SCAN+rVV10, by our DFT code, of the elements, the host and any competing phases, each relaxed within its symmetry and searched for lower magnetic states in small cells. Those phases were picked from lists of known and predicted crystals by earlier calculations and learned potentials' estimates, so one may have been missed. Unmeasured cells that seem to be only the host with a little of the guest weren't counted.", "The potentials depend on a compound of which our lists have no measured structure. If it isn't really so stable, the defect would usually cost less."], "on HSE06": ["Our DFT code then relaxed the perfect cell and 13 of the defect's structures in HSE06, on the same lattice but without dispersion forces. The perfect cell's atoms hardly moved. The valence-band top and the gap of 1.04 eV are HSE06's by our DFT code for the crystal's own cell, whose atoms were relaxed likewise, but on a k-mesh and with its symmetry kept. That hardly changed the gap.", "At each structure's end our DFT code searched for a lower electronic state, with the net spin free. The atoms were held in that search, so it can miss a state that is lower only once they have moved. For the states that count it found none more than 0.03 eV lower.", "At a charge of −1 the defect was also relaxed from the structure and spin that it has in DD-RSH-CAM, which gave no clearly lower state that it holds tightly.", "With r²SCAN+rVV10, VASP also relaxed the states that are stable or nearly so in a larger supercell, of 96 atoms whose images lie 14.6 Å apart, and corrected them likewise. That changed their energies by −0.27 eV at +2, −0.19 eV at +1 and −0.20 eV at 0. In that cell they and the perfect crystal were last relaxed with four k-points in place of one, which by itself changed their energies by up to 0.07 eV. HSE06 wasn't run in that cell, and its energies at those charges are given the same changes. Any other charge takes the change of the nearest one that was repeated.", "As the Fermi level rises through the gap, the defect's charge goes from +2 to +1, then 0. (+2/+1) lies 0.20 eV above the valence-band top and 0.83 eV below the conduction-band bottom. (+1/0) lies 0.54 eV above the valence-band top and 0.50 eV below the conduction-band bottom. No negative state was found to be stable in the gap.", "Counting from the valence-band top, the study from r²SCAN+rVV10's energies, in the same gap, has (+2/+1) at 0.29 eV; (+1/0) at 0.58 eV.", "At a charge of +2, with two unpaired electrons and 67% of the atoms' spin on one Re, it has 4 As at 2.40 Å, where Al had 4 As at 2.47 Å. At a charge of +1, with one unpaired electron and 70% of the atoms' spin on one Re, it has 4 As at 2.40 Å, where Al had 4 As at 2.47 Å. At a charge of 0, it has 4 As at 2.41 Å, where Al had 4 As at 2.47 Å.", "The defect's own relaxation in HSE06 gained 0.02 eV at +4, 0.02 eV at +3, 0.00 eV at +2, 0.00 eV at +1, 0.00 eV at 0, 0.00 eV at −1, 0.01 eV at −2, 0.01 eV at −3 and 0.01 eV at −4.", "At a charge of 0 the defect can capture a hole from the valence-band top, which frees 0.54 eV. The atoms then move, by 1.1 amu^½ Å in mass-weighted distance, and give 0.08 eV to phonons, so the emission peaks at 0.47 eV. Of that relaxation, 0.04 eV is the correction for the cell's size, mostly for the ions' polarisation beyond it. The motion and its forces are only those within the cell. They relax too little within the cell for the phonons' energy to be told from noise, but by a classical estimate the band is 0.15 eV wide at half its height at 300 K. As it came, that energy is 22 meV, for a Huang–Rhys factor of 3.4, which is only for information. The two states' parabolas cross 0.71 eV up, which is the classical barrier to capture without light. Any error in HSE06's gap passes into these energies. This isn't the light of a transition within Re's own d or f shells, which wasn't calculated. With so little relaxation the barrier can't be told from noise either. This hybrid's light, as it's calculated here, wasn't checked against measurement.", "Where Re has a partly filled d or f shell, its levels are less sure, since its starting structures and spins come from semilocal functionals, and a hybrid too can misplace such a shell. That near the valence-band top, and at so high a charge, (+2/+1) may not lie in the gap at all, given the error of the correction for the cell's size."], "on DD-RSH-CAM": ["Our DFT code then relaxed the perfect cell and twelve of the defect's structures in DD-RSH-CAM, on the same lattice but without dispersion forces. The perfect cell's atoms hardly moved. The valence-band top and the gap of 1.15 eV are DD-RSH-CAM's by our DFT code for the crystal's own cell, whose atoms were relaxed likewise, but on a k-mesh and with its symmetry kept. That hardly changed the gap. DD-RSH-CAM's share of exact exchange falls from 100% at short range to 9% at long range, which is the inverse of the crystal's electronic permittivity, and is half way between at 0.4 Å.", "At each structure's end our DFT code searched for a lower electronic state, with the net spin free. The atoms were held in that search, so it can miss a state that is lower only once they have moved. At a charge of −1 the state that counts is that search's, with five unpaired electrons, and lies 0.28 eV below the state with three unpaired electrons from which the search began, which is part of its gain on relaxing.", "With r²SCAN+rVV10, VASP also relaxed the states that are stable or nearly so in a larger supercell, of 96 atoms whose images lie 14.6 Å apart, and corrected them likewise. That changed their energies by −0.27 eV at +2, −0.19 eV at +1 and −0.20 eV at 0. In that cell they and the perfect crystal were last relaxed with four k-points in place of one, which by itself changed their energies by up to 0.07 eV. DD-RSH-CAM wasn't run in that cell, and its energies at those charges are given the same changes. Any other charge takes the change of the nearest one that was repeated.", "As the Fermi level rises through the gap, the defect's charge goes from +2 to +1, then 0. (+2/+1) lies 0.26 eV above the valence-band top and 0.89 eV below the conduction-band bottom. (+1/0) lies 0.56 eV above the valence-band top and 0.60 eV below the conduction-band bottom. No negative state was found to be stable in the gap (though the crossing (0/−1) lies only 0.32 eV inside the conduction band).", "Counting from the valence-band top, the study from r²SCAN+rVV10's energies, in HSE06's gap of 1.0 eV, has (+2/+1) at 0.29 eV; (+1/0) at 0.58 eV. That puts (+2/+1) 0.75 eV and (+1/0) 0.46 eV below HSE06's conduction-band bottom.", "At a charge of +2, with two unpaired electrons and 73% of the atoms' spin on one Re, it has 4 As at 2.40 Å, where Al had 4 As at 2.47 Å. At a charge of +1, with one unpaired electron and 75% of the atoms' spin on one Re, it has 4 As at 2.40 Å, where Al had 4 As at 2.47 Å. At a charge of 0, it has 4 As at 2.41 Å, where Al had 4 As at 2.47 Å.", "The defect's own relaxation in DD-RSH-CAM gained 0.02 eV at +4, 0.01 eV at +3, 0.00 eV at +2, 0.00 eV at +1, 0.00 eV at 0, 0.29 eV at −1, 0.00 eV at −2, 0.00 eV at −3 and 0.01 eV at −4.", "At a charge of +1 the defect can capture an electron from the conduction-band bottom, which frees 0.60 eV. The atoms then move, by 1.1 amu^½ Å in mass-weighted distance, and give 0.08 eV to phonons, so the emission peaks at 0.51 eV. Of that relaxation, 0.03 eV is the correction for the cell's size, mostly for the ions' polarisation beyond it. The motion and its forces are only those within the cell. They relax too little within the cell for the phonons' energy to be told from noise, but by a classical estimate the band is 0.16 eV wide at half its height at 300 K. As it came, that energy is 22 meV, for a Huang–Rhys factor of 3.8, which is only for information. The two states' parabolas cross 0.77 eV up, which is the classical barrier to capture without light. Any error in DD-RSH-CAM's gap passes into these energies. This isn't the light of a transition within Re's own d or f shells, which wasn't calculated. With so little relaxation the barrier can't be told from noise either. This hybrid's light, as it's calculated here, wasn't checked against measurement.", "Where Re has a partly filled d or f shell, its levels are less sure, since its starting structures and spins come from semilocal functionals, and a hybrid too can misplace such a shell. That near the valence-band top, and at so high a charge, (+2/+1) may not lie in the gap at all, given the error of the correction for the cell's size."]}, "run_times": ["HSE06 single point, with a search for lower states, in our DFT code, 2 runs (48 atoms): 197 to 441 s each on 8 vCPUs (AMD EPYC).", "HSE06 relaxation, with a search for lower states, in our DFT code, 14 runs (48 atoms): 168 to 3,099 s each on 8 vCPUs (AMD EPYC, Intel Xeon).", "HSE06 band edges of the host in our DFT code, 2 runs (8 atoms): 11 to 29 s each on 16 vCPUs (AMD EPYC, Intel Xeon).", "HSE06 relaxation of the host's own cell in our DFT code (8 atoms): 22 s on 8 vCPUs (Intel Xeon).", "DD-RSH-CAM single point, with a search for lower states, in our DFT code, 2 runs (48 atoms): 110 to 288 s each on 8 vCPUs (AMD EPYC, Intel Xeon).", "DD-RSH-CAM relaxation, with a search for lower states, in our DFT code, 13 runs (48 atoms): 293 to 2,966 s each on 8 vCPUs (AMD EPYC, Intel Xeon).", "DD-RSH-CAM band edges of the host in our DFT code, 2 runs (8 atoms): 16 to 19 s each on 16 vCPUs (AMD EPYC, Intel Xeon).", "DD-RSH-CAM relaxation of the host's own cell in our DFT code (8 atoms): 57 s on 8 vCPUs (Intel Xeon).", "HSE06 single point of a reference in our DFT code, 2 runs (1 to 2 atoms): 9 to 20 s each on 8 vCPUs (AMD EPYC).", "r²SCAN+rVV10 single point, with a search for lower states, in our DFT code, 4 runs (48 atoms): 50 to 177 s each on 8 vCPUs (AMD EPYC, Intel Xeon).", "r²SCAN+rVV10 single point of a reference in our DFT code, 2 runs (1 to 2 atoms): 4 to 6 s each on 8 vCPUs (AMD EPYC).", "G₀W₀ of the host in our DFT code (8 atoms): 12 s on 16 vCPUs (AMD EPYC).", "G₀W₀ of a doped supercell in our DFT code (48 atoms): 191 s on 16 vCPUs (Intel Xeon)."]}